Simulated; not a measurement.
{"series": "Wet etching by H₃PO₄, with 1 further water molecule: Si(OH)₃ bound to another Si through O", "what_changes": "the group that leaves", "about": "These values are gathered from the members' own records, and the series may have further members that aren't given here. A pair of members is compared in the methods that have both. The methods disagree on it if two put it in opposite orders, each by more than any stated margin, and it's otherwise too close to tell if one is within that margin. Signs are counted likewise. A percentage is null where the mean size is within the margin. Agreement between methods doesn't show that they're right.", "quantities": [{"quantity": "the free-energy barrier at 25 °C, in kJ/mol, as the largest rise from the separate reactants, their complex or an intermediate", "methods_and_checks": ["Each cluster is a free molecule, whose name gives the bond that breaks after a dash, or as atoms 1 and 2 of its SMILES, and one step's rate isn't a film's etch rate. The functionals' values are def2-TZVPD single points by PySCF 2.15.1, in SMD water unless another continuum is named, on B3LYP-D4's structures, which a learned potential proposed, and with B3LYP-D4's vibrations. Any CCSD(T) is Psi4 1.11's DLPNO, with MP2's correction to the basis limit and ωB97M-V's solvation. The separate reactants are the cluster alone, and the etchant with its waters, each at 1 mol/L but for water, which is pure. Every method's barrier is along the path whose top is the lowest found by ωB97M-V, though it may start from a minimum beside that path, and every method's highest free energy is on that same path, which needn't be the lowest by the other methods. These calculations missed their check against measurements. ωB97M-V's barriers are 13 kJ/mol (17%) off on average for molecules in water, and order 49 of 53 clearly different pairs rightly, but its differences are about as far off as the measured ones are large. Against films' etch rates it's 27 kJ/mol (30%) off for Si, Ge and their compounds, and 44 (54%) too low for metals' oxides. It orders only 24 of 35 clear pairs of films rightly, and wrongly makes nitride faster than silica in dilute HF, and Ge slower than Si in H₂O₂."], "members": [{"member": "Si(OH)₃–OSiH₃", "note": "Associative.", "ωB97M-V": 76.8, "PBE0-D3(BJ)": 71.1, "r²SCAN-D4": 65.1, "LC-ωPBE-D3(BJ)": 72.9, "ωB97M-V in C-PCM": 75.8}, {"member": "Si(OH)₃–OSi(OH)₃", "note": "Associative.", "ωB97M-V": 76.6, "PBE0-D3(BJ)": 80.3, "r²SCAN-D4": 75.6, "LC-ωPBE-D3(BJ)": 74.8, "ωB97M-V in C-PCM": 80.7}], "agreement": {"margin": 4.0, "all methods": {"on_each_member's_sign": {"agree": 2, "disagree": 0}, "on_each_pair's_order": {"agree": 0, "disagree": 0, "too_close_to_tell": 1}}, "PBE0-D3(BJ) against ωB97M-V": {"on_each_member's_sign": {"agree": 2, "disagree": 0}, "on_each_pair's_order": {"agree": 0, "disagree": 0, "too_close_to_tell": 1}, "mean_difference": -1.0, "mean_absolute_difference_as_percent_of_the_mean_size": 6.1, "mean_absolute_difference_in_changes_between_members_as_percent_of_their_mean_size": null}, "r²SCAN-D4 against ωB97M-V": {"on_each_member's_sign": {"agree": 2, "disagree": 0}, "on_each_pair's_order": {"agree": 0, "disagree": 0, "too_close_to_tell": 1}, "mean_difference": -6.35, "mean_absolute_difference_as_percent_of_the_mean_size": 8.3, "mean_absolute_difference_in_changes_between_members_as_percent_of_their_mean_size": null}, "LC-ωPBE-D3(BJ) against ωB97M-V": {"on_each_member's_sign": {"agree": 2, "disagree": 0}, "on_each_pair's_order": {"agree": 0, "disagree": 0, "too_close_to_tell": 1}, "mean_difference": -2.85, "mean_absolute_difference_as_percent_of_the_mean_size": 3.7, "mean_absolute_difference_in_changes_between_members_as_percent_of_their_mean_size": null}, "ωB97M-V in C-PCM against ωB97M-V": {"on_each_member's_sign": {"agree": 2, "disagree": 0}, "on_each_pair's_order": {"agree": 0, "disagree": 0, "too_close_to_tell": 1}, "mean_difference": 1.55, "mean_absolute_difference_as_percent_of_the_mean_size": 3.3, "mean_absolute_difference_in_changes_between_members_as_percent_of_their_mean_size": null}}}, {"quantity": "the path's highest free energy above the separate reactants at 25 °C, in kJ/mol", "methods_and_checks": ["Each cluster is a free molecule, whose name gives the bond that breaks after a dash, or as atoms 1 and 2 of its SMILES, and one step's rate isn't a film's etch rate. The functionals' values are def2-TZVPD single points by PySCF 2.15.1, in SMD water unless another continuum is named, on B3LYP-D4's structures, which a learned potential proposed, and with B3LYP-D4's vibrations. Any CCSD(T) is Psi4 1.11's DLPNO, with MP2's correction to the basis limit and ωB97M-V's solvation. The separate reactants are the cluster alone, and the etchant with its waters, each at 1 mol/L but for water, which is pure. Every method's barrier is along the path whose top is the lowest found by ωB97M-V, though it may start from a minimum beside that path, and every method's highest free energy is on that same path, which needn't be the lowest by the other methods. These calculations missed their check against measurements. ωB97M-V's barriers are 13 kJ/mol (17%) off on average for molecules in water, and order 49 of 53 clearly different pairs rightly, but its differences are about as far off as the measured ones are large. Against films' etch rates it's 27 kJ/mol (30%) off for Si, Ge and their compounds, and 44 (54%) too low for metals' oxides. It orders only 24 of 35 clear pairs of films rightly, and wrongly makes nitride faster than silica in dilute HF, and Ge slower than Si in H₂O₂."], "members": [{"member": "Si(OH)₃–OSiH₃", "ωB97M-V": 76.8, "PBE0-D3(BJ)": 71.1, "r²SCAN-D4": 65.1, "LC-ωPBE-D3(BJ)": 72.9, "ωB97M-V in C-PCM": 75.8}, {"member": "Si(OH)₃–OSi(OH)₃", "ωB97M-V": 72.0, "PBE0-D3(BJ)": 68.3, "r²SCAN-D4": 62.5, "LC-ωPBE-D3(BJ)": 70.5, "ωB97M-V in C-PCM": 70.2}], "agreement": {"margin": 4.0, "all methods": {"on_each_member's_sign": {"agree": 2, "disagree": 0}, "on_each_pair's_order": {"agree": 0, "disagree": 0, "too_close_to_tell": 1}}, "PBE0-D3(BJ) against ωB97M-V": {"on_each_member's_sign": {"agree": 2, "disagree": 0}, "on_each_pair's_order": {"agree": 0, "disagree": 0, "too_close_to_tell": 1}, "mean_difference": -4.7, "mean_absolute_difference_as_percent_of_the_mean_size": 6.3, "mean_absolute_difference_in_changes_between_members_as_percent_of_their_mean_size": 41.7}, "r²SCAN-D4 against ωB97M-V": {"on_each_member's_sign": {"agree": 2, "disagree": 0}, "on_each_pair's_order": {"agree": 0, "disagree": 0, "too_close_to_tell": 1}, "mean_difference": -10.6, "mean_absolute_difference_as_percent_of_the_mean_size": 14.2, "mean_absolute_difference_in_changes_between_members_as_percent_of_their_mean_size": 45.8}, "LC-ωPBE-D3(BJ) against ωB97M-V": {"on_each_member's_sign": {"agree": 2, "disagree": 0}, "on_each_pair's_order": {"agree": 0, "disagree": 0, "too_close_to_tell": 1}, "mean_difference": -2.7, "mean_absolute_difference_as_percent_of_the_mean_size": 3.6, "mean_absolute_difference_in_changes_between_members_as_percent_of_their_mean_size": 50.0}, "ωB97M-V in C-PCM against ωB97M-V": {"on_each_member's_sign": {"agree": 2, "disagree": 0}, "on_each_pair's_order": {"agree": 1, "disagree": 0}, "mean_difference": -1.4, "mean_absolute_difference_as_percent_of_the_mean_size": 1.9, "mean_absolute_difference_in_changes_between_members_as_percent_of_their_mean_size": 16.7}}}, {"quantity": "the free energy of the whole reaction with the neutral reagent, between separate molecules with no explicit water at 25 °C, in kJ/mol", "methods_and_checks": ["Each cluster is a free molecule, whose name gives the bond that breaks after a dash, or as atoms 1 and 2 of its SMILES, and one step's rate isn't a film's etch rate. The functionals' values are def2-TZVPD single points by PySCF 2.15.1, in SMD water unless another continuum is named, on B3LYP-D4's structures, which a learned potential proposed, and with B3LYP-D4's vibrations. Any CCSD(T) is Psi4 1.11's DLPNO, with MP2's correction to the basis limit and ωB97M-V's solvation. The separate reactants are the cluster alone, and the etchant with its waters, each at 1 mol/L but for water, which is pure.", "Against eight measured equilibria, ωB97M-V's net reactions are 28 kJ/mol (109%) too favourable for the four in which HF replaces a borate's OH, and 6 (47%) off on average for the rest."], "members": [{"member": "Si(OH)₃–OSiH₃", "ωB97M-V": 12.1, "PBE0-D3(BJ)": 12.0, "r²SCAN-D4": 12.3, "LC-ωPBE-D3(BJ)": 12.2, "CCSD(T)": 12.9, "ωB97M-V in C-PCM": 11.0}, {"member": "Si(OH)₃–OSi(OH)₃", "ωB97M-V": 7.5, "PBE0-D3(BJ)": 7.2, "r²SCAN-D4": 7.6, "LC-ωPBE-D3(BJ)": 7.4, "CCSD(T)": 7.5, "ωB97M-V in C-PCM": 6.6}], "agreement": {"margin": 4.0, "all methods": {"on_each_member's_sign": {"agree": 2, "disagree": 0}, "on_each_pair's_order": {"agree": 1, "disagree": 0}}, "PBE0-D3(BJ) against ωB97M-V": {"on_each_member's_sign": {"agree": 2, "disagree": 0}, "on_each_pair's_order": {"agree": 1, "disagree": 0}, "mean_difference": -0.2, "mean_absolute_difference_as_percent_of_the_mean_size": 2.0, "mean_absolute_difference_in_changes_between_members_as_percent_of_their_mean_size": 4.3}, "r²SCAN-D4 against ωB97M-V": {"on_each_member's_sign": {"agree": 2, "disagree": 0}, "on_each_pair's_order": {"agree": 1, "disagree": 0}, "mean_difference": 0.15, "mean_absolute_difference_as_percent_of_the_mean_size": 1.5, "mean_absolute_difference_in_changes_between_members_as_percent_of_their_mean_size": 2.2}, "LC-ωPBE-D3(BJ) against ωB97M-V": {"on_each_member's_sign": {"agree": 2, "disagree": 0}, "on_each_pair's_order": {"agree": 1, "disagree": 0}, "mean_difference": 0.0, "mean_absolute_difference_as_percent_of_the_mean_size": 1.0, "mean_absolute_difference_in_changes_between_members_as_percent_of_their_mean_size": 4.3}, "CCSD(T) against ωB97M-V": {"on_each_member's_sign": {"agree": 2, "disagree": 0}, "on_each_pair's_order": {"agree": 1, "disagree": 0}, "mean_difference": 0.4, "mean_absolute_difference_as_percent_of_the_mean_size": 4.1, "mean_absolute_difference_in_changes_between_members_as_percent_of_their_mean_size": 17.4}, "ωB97M-V in C-PCM against ωB97M-V": {"on_each_member's_sign": {"agree": 2, "disagree": 0}, "on_each_pair's_order": {"agree": 1, "disagree": 0}, "mean_difference": -1.0, "mean_absolute_difference_as_percent_of_the_mean_size": 10.2, "mean_absolute_difference_in_changes_between_members_as_percent_of_their_mean_size": 4.3}}}]}